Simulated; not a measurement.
{"formula": "YPt4GaAl2", "space_group": "R-3m", "property": "optical response and colour of a metal", "method": {"name": "r²SCAN", "program": "dft", "known_error": "In our tests on 21 metals, its reflectance near 633 nm missed the measured one by 4 percentage points in the median, but by 19 to 28 in copper, TiN and AuAl₂, and in an earlier test by 38 in VN."}, "notes": ["The spectrum is that of independent particles, without local fields or spin–orbit coupling. The free electrons' damping isn't calculated, but taken as 0.1 eV. The transitions between bands are smeared by 0.1 eV, and their lifetimes, which would smooth peaks and dips, are left out.", "A reflectance is a flat surface's at normal incidence, and the colour is that of its mirror reflection in daylight. They and ε are means over polarisations. The film is free-standing and has that mean ε, and the sunlight is AM1.5G. The sphere is far smaller than the wavelength, and a value for a range is a mean over photon energy.", "The lowest plasmon is taken as the first energy at which ε₁ rises through zero with an ε₂ under 2, or under 5 if that zero is sharp. The strongest peak of energy loss can lie far higher. Over 8 eV ε₁ often grazes zero, so the plasmon can be many eV wide, and another zero could have counted. Its energy hasn't been tested against measurement."], "structure": {"cell": {"a": 4.251, "c": 25.929}, "sites": [["Y", "3a", 0, 0, 0], ["Pt", "6c", 0, 0, 0.1348], ["Pt", "6c", 0, 0, 0.4031], ["Ga", "3b", 0, 0, 0.5], ["Al", "6c", 0, 0, 0.2438]], "relaxed_in": "r²SCAN", "starting_structure": "a calculated one from the Alexandria database"}, "values": {"unscreened_plasma_energy_of_free_electrons_eV": 5.09, "least_unscreened_plasma_energy_over_polarisations_eV": 3.46, "polarisation_of_plasmon_and_onset": "across c", "lowest_plasmon_eV": 17.29, "interband_onset_eV": null, "reflectance_percent": {"450 nm": 55, "550 nm": 66, "633 nm": 67, "650 nm": 67}, "permittivity_at_633_nm": {"ε1": -10, "ε2": 22}, "interband_ε2": {"0.5 eV": 23, "0.75 eV": 36, "1 eV": 49, "1.25 eV": 33, "1.5 eV": 29, "2 eV": 21, "3 eV": 7.6, "5 eV": 7.1}, "plasmonic_quality_−ε1/ε2_at_633_nm": 0.45, "colour_CIELAB": {"L*": 85, "a*": -3, "b*": 9, "C*": 10}, "sunlight_absorbed_by_an_opaque_piece_percent": 36, "daylight_through_a_10_nm_film_percent": 24, "width_of_hyperbolic_range_eV": 0.0, "absorption_of_a_small_sphere_in_water_um2_per_um3": {"400 to 700 nm": 22, "700 to 1350 nm": 3.9}, "mean_interband_ε2_from_800_to_2500_nm": 36}, "ground_state": {"method": "r²SCAN", "program": "dft", "energy_above_hull_meV_per_atom": 86, "magnetic_order": "none"}, "notes_on_the_results": {"notes": ["The free electrons' plasma energy is 5.09 eV (5.7 across c and 3.5 along c). The plasmon is given for light polarised across c, where the crystal conducts best. That polarisation's ε₁ first rises through zero at 3.16 eV, but with an ε₂ of 6.5 that is too damped to count as a plasmon. The lowest zero that is sharp, or has little loss, is the plasmon at 17.29 eV.", "Up to 8 eV, the mean ε₂ of the transitions between bands has a local peak of 50 at 1.0 eV. For light polarised across c, the ε₂ of the transitions between bands is already over 1 at 0.3 eV, the lowest energy that is looked at, so no onset is given. A clear window, in which it stays under 1 just above the plasmon, is looked for only where the plasmon lies under 5 eV.", "At 633 nm, depending on the polarisation, it reflects 70% across c and 62% along c, a contrast of 8 points.", "Between 0.5 and 5 eV, a small sphere of it in water absorbs with its most prominent peak at 2.88 eV, where its cross-section for each volume is 43 μm² per μm³ and ε is −2.7 + 6.3i for the polarisation that absorbs most. By 5 eV that cross-section has risen further, to 63. The sphere's plasmon needs ε₁ near −3.5 and a small ε₂.", "From 0.47 eV to 1.84 eV, ε₁ is negative for one polarisation and positive for another, and that is the widest of several such stretches. But to count as hyperbolic it has to be larger in size than ε₂ in both, and no such range is 0.05 eV wide. Within that stretch it comes nearest at 1.36 eV, where ε is −18 + 31i across c and 13 + 28i along c."]}, "run_times": {"this_property": ["r²SCAN single point with independent-particle optics (8 atoms, 400 k-points, 118 bands, k·p interpolation between the k-points): 60 s on 4 vCPUs (AMD EPYC)."]}}